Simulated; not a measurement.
{"material": "amorphous CaMgO₂ on GaN", "family": "amorphous insulators on GaN and silicon carbide", "design": {"channel": "GaN", "host": "Ca", "guest": "Mg", "share": 0.5, "nitrogen": 0}, "what": "one cell of amorphous CaMgO₂", "formula": "Ca30Mg30O60", "method": "Quenched from the melt with the learned potential PET-MAD, which also gave the vibrations, and relaxed with its cell in r²SCAN (our DFT code). The gap with vibrations is from one snapshot, so its difference from the gap at rest is noisy. A gap is at Γ. It passes over one filled level for every 20 anions, and up to as many empty ones that are spread over fewer than ten atoms. The optical permittivity is from r²SCAN in VASP.", "check_against_measurements": {"summary": "Barriers for holes were compared with 18 photoemission values from three groups, mostly of simple oxides on GaN. A change of insulator within one group's values was 0.63 eV off, against 1.03 eV for predicting no change, but among the metal oxides alone it was hardly better than predicting no change. Barriers for electrons failed the same check (1.6 eV off, no better than no change), and oxynitrides, the interface's own dipole and the other properties are unchecked.", "properties": {"barrier for holes": {"bar": "missed, with an error in a change of 0.63 eV, where 0.5 was allowed and predicting no change gives 1.03", "least_change_taken_as_resolved": "0.65 eV"}}, "failed": {"barrier for electrons": "an error in a change of 1.63 eV, against a bar of 0.50 and 1.60 for predicting no change"}}, "known_limit": "Against 12 measured cases on GaN and SiC, ten of this method's conduction edges were within about 0.8 eV, as often high as low. MgO's was about 3 eV too low, and that of an oxide of Al and Ti 1.5 eV too high. So a change in the barrier for electrons between insulators was no better than predicting none.", "caveats": ["By our own rule, a cell is partly crystallised if its cations' strongest Bragg peak is over half a perfect crystal's. Glassy ones have 0.15 to 0.4 of it, and some lie between.", "The hybrid's gaps of these glasses can miss those of real films by about 2 eV either way. Silica's is 9.9 eV against a measured 8.9 (Afanas'ev and Stesmans, 2000), and MgO's barriers on GaN are 2.3 eV for holes and 0.1 for electrons, against a measured 1.2 and 2.8 (Supardan and colleagues, 2019)."], "quench_ps": 13.8, "partly_crystallised": false, "density_g_cm3": 2.877, "optical_permittivity_zz": 3.105, "gap_ev": {"r2scan": 3.099, "hse06": 4.039, "dielectric_dependent_pbe0": 5.401, "dielectric_dependent_pbe0_with_vibrations": 5.407}, "cations": {"Ca": {"anions_around": 5.6, "median_bond_angstrom": 2.374}, "Mg": {"anions_around": 4.167, "median_bond_angstrom": 1.99}}, "largest_force_left_ev_angstrom": 0.032, "structure_from_learned_potential": {"lattice_angstrom": [[11.902, 0.0, 0.0], [0.0, 11.902, 0.0], [0.0, 0.0, 11.902]], "sites_fractional": [["O", 0.432, 0.4017, 0.8388], ["O", 0.6185, 0.2184, 0.7882], ["Mg", 0.1147, 0.6153, 0.7804], ["O", 0.1275, 0.9855, 0.2675], ["O", 0.6034, 0.9704, 0.7668], ["Ca", 0.9765, 0.78, 0.6615], ["Ca", 0.1534, 0.5761, 0.5472], ["O", 0.7248, 0.8121, 0.1933], ["Mg", 0.795, 0.768, 0.4749], ["Mg", 0.7313, 0.9237, 0.3118], ["O", 0.4218, 0.9973, 0.2986], ["O", 0.2935, 0.8268, 0.1532], ["Ca", 0.4195, 0.2892, 0.0049], ["O", 0.5125, 0.9083, 0.0074], ["Ca", 0.8827, 0.0155, 0.5519], ["Mg", 0.2597, 0.9822, 0.3761], ["Ca", 0.4208, 0.1707, 0.4614], ["O", 0.5455, 0.4598, 0.6047], ["Mg", 0.8689, 0.7509, 0.1452], ["Ca", 0.3602, 0.7256, 0.0088], ["Ca", 0.5739, 0.52, 0.8249], ["Mg", 0.1193, 0.1204, 0.5139], ["Ca", 0.3492, 0.696, 0.7316], ["Ca", 0.8953, 0.5249, 0.8526], ["Ca", 0.1378, 0.8639, 0.8429], ["O", 0.849, 0.3715, 0.9965], ["O", 0.9657, 0.1708, 0.4354], ["O", 0.3637, 0.3513, 0.5043], ["Ca", 0.794, 0.9581, 0.8045], ["O", 0.8762, 0.8798, 0.0227], ["Mg", 0.0302, 0.1303, 0.7538], ["O", 0.1811, 0.3376, 0.2817], ["O", 0.3665, 0.1177, 0.1007], ["Mg", 0.9773, 0.0592, 0.3014], ["O", 0.084, 0.3848, 0.5099], ["Ca", 0.1017, 0.366, 0.7129], ["Mg", 0.3932, 0.954, 0.1274], ["O", 0.3012, 0.9327, 0.7295], ["O", 0.5563, 0.2621, 0.3624], ["O", 0.8232, 0.5922, 0.2567], ["Ca", 0.772, 0.2258, 0.1001], ["Ca", 0.0775, 0.6335, 0.0255], ["Mg", 0.1995, 0.4362, 0.1584], ["Ca", 0.524, 0.1371, 0.2165], ["O", 0.4552, 0.1252, 0.6341], ["Mg", 0.4694, 0.2656, 0.7543], ["O", 0.5361, 0.7517, 0.6747], ["O", 0.8828, 0.9344, 0.3743], ["O", 0.2668, 0.5778, 0.1091], ["O", 0.9801, 0.1691, 0.1718], ["Ca", 0.9901, 0.3186, 0.2882], ["O", 0.7265, 0.7771, 0.8431], ["Mg", 0.6202, 0.1118, 0.6676], ["Ca", 0.5487, 0.6428, 0.5178], ["Mg", 0.8938, 0.5617, 0.556], ["O", 0.808, 0.8533, 0.6164], ["O", 0.9971, 0.7219, 0.8424], ["O", 0.3631, 0.6106, 0.5556], ["Mg", 0.4797, 0.8615, 0.3677], ["O", 0.188, 0.6705, 0.3697], ["Ca", 0.2739, 0.4855, 0.9085], ["Ca", 0.6272, 0.6745, 0.2617], ["O", 0.4364, 0.7083, 0.3222], ["Mg", 0.7003, 0.7512, 0.6837], ["O", 0.6024, 0.4971, 0.3492], ["O", 0.7838, 0.3461, 0.2579], ["O", 0.0554, 0.1793, 0.9045], ["O", 0.7382, 0.6281, 0.5702], ["O", 0.0281, 0.4694, 0.1596], ["O", 0.141, 0.964, 0.0001], ["Mg", 0.2891, 0.6833, 0.2348], ["O", 0.5785, 0.2841, 0.1083], ["O", 0.2354, 0.3259, 0.0385], ["O", 0.1173, 0.957, 0.5003], ["Ca", 0.7385, 0.1916, 0.3868], ["Ca", 0.0367, 0.3319, 0.0054], ["Mg", 0.7679, 0.4773, 0.3587], ["O", 0.7231, 0.109, 0.5473], ["Ca", 0.7046, 0.9425, 0.0676], ["O", 0.9498, 0.6896, 0.4677], ["O", 0.8756, 0.6273, 0.0242], ["O", 0.9782, 0.9745, 0.7415], ["O", 0.9985, 0.5534, 0.6753], ["Mg", 0.6138, 0.3666, 0.2425], ["Ca", 0.0173, 0.6026, 0.2988], ["Ca", 0.9659, 0.0469, 0.0091], ["O", 0.767, 0.0941, 0.9538], ["Mg", 0.8631, 0.7545, 0.9248], ["Ca", 0.4728, 0.9225, 0.6376], ["Ca", 0.2284, 0.1277, 0.9579], ["Ca", 0.79, 0.2759, 0.8302], ["O", 0.2243, 0.6892, 0.8894], ["O", 0.7433, 0.4571, 0.7719], ["O", 0.7011, 0.0684, 0.2336], ["Mg", 0.5649, 0.8122, 0.8615], ["Ca", 0.2085, 0.1667, 0.2129], ["Mg", 0.3098, 0.0986, 0.7163], ["O", 0.0803, 0.481, 0.8918], ["Ca", 0.5474, 0.0789, 0.9051], ["O", 0.478, 0.6701, 0.8825], ["O", 0.3496, 0.8742, 0.4838], ["Mg", 0.8614, 0.492, 0.1178], ["Mg", 0.5126, 0.3987, 0.4511], ["O", 0.9357, 0.2546, 0.6973], ["Ca", 0.0478, 0.8322, 0.3756], ["Mg", 0.7074, 0.4615, 0.6168], ["O", 0.8244, 0.4177, 0.5011], ["O", 0.1643, 0.7414, 0.6555], ["Mg", 0.9385, 0.3029, 0.5428], ["Mg", 0.2206, 0.8822, 0.5971], ["O", 0.1679, 0.1665, 0.6655], ["O", 0.378, 0.1658, 0.8521], ["Mg", 0.3749, 0.4634, 0.6273], ["Mg", 0.3246, 0.7145, 0.4447], ["Mg", 0.1393, 0.8809, 0.1396], ["O", 0.2394, 0.5046, 0.7153], ["O", 0.2435, 0.1495, 0.4095], ["Mg", 0.2188, 0.3227, 0.4356], ["O", 0.0342, 0.7538, 0.1859], ["O", 0.6387, 0.814, 0.4098]]}, "structure_after_r2scan": {"lattice_angstrom": [[11.766, -0.053, 0.257], [-0.053, 11.696, -0.11], [0.257, -0.11, 12.135]], "sites_fractional": [["O", 0.4422, 0.4029, 0.8591], ["O", 0.6273, 0.2216, 0.7783], ["Mg", 0.1146, 0.6111, 0.7808], ["O", 0.1257, 0.985, 0.2778], ["O", 0.6039, 0.9737, 0.758], ["Ca", 0.9827, 0.7965, 0.67], ["Ca", 0.1503, 0.5736, 0.5489], ["O", 0.7113, 0.8185, 0.1997], ["Mg", 0.8028, 0.7729, 0.4744], ["Mg", 0.7227, 0.9301, 0.32], ["O", 0.4332, 0.9934, 0.2869], ["O", 0.2922, 0.8335, 0.1554], ["Ca", 0.4214, 0.2942, 0.0142], ["O", 0.5151, 0.9154, 0.0013], ["Ca", 0.8723, 0.0262, 0.5396], ["Mg", 0.2751, 0.9818, 0.3543], ["Ca", 0.4227, 0.1704, 0.4663], ["O", 0.5422, 0.4506, 0.6065], ["Mg", 0.8641, 0.7542, 0.1568], ["Ca", 0.3586, 0.7275, 0.0088], ["Ca", 0.579, 0.5252, 0.8307], ["Mg", 0.124, 0.1143, 0.5189], ["Ca", 0.3509, 0.7015, 0.7315], ["Ca", 0.8938, 0.5278, 0.8593], ["Ca", 0.1431, 0.86, 0.8508], ["O", 0.8469, 0.3728, 0.9948], ["O", 0.9458, 0.1719, 0.4157], ["O", 0.3597, 0.3542, 0.4953], ["Ca", 0.7917, 0.9647, 0.7984], ["O", 0.8782, 0.8813, 0.0396], ["Mg", 0.0353, 0.1121, 0.7482], ["O", 0.1762, 0.3412, 0.2823], ["O", 0.365, 0.1236, 0.1047], ["Mg", 0.967, 0.0533, 0.2902], ["O", 0.0886, 0.364, 0.523], ["Ca", 0.1079, 0.3569, 0.7151], ["Mg", 0.3967, 0.9586, 0.1206], ["O", 0.3118, 0.9239, 0.7231], ["O", 0.5565, 0.266, 0.3594], ["O", 0.8227, 0.6047, 0.264], ["Ca", 0.7718, 0.2273, 0.0971], ["Ca", 0.0727, 0.6343, 0.0258], ["Mg", 0.1955, 0.4378, 0.158], ["Ca", 0.5254, 0.1431, 0.2161], ["O", 0.4571, 0.1339, 0.635], ["Mg", 0.4749, 0.2722, 0.7599], ["O", 0.5405, 0.7524, 0.6773], ["O", 0.8776, 0.9213, 0.3728], ["O", 0.2661, 0.5798, 0.1078], ["O", 0.9872, 0.1657, 0.1623], ["Ca", 0.9832, 0.3164, 0.2815], ["O", 0.7302, 0.7826, 0.844], ["Mg", 0.6212, 0.115, 0.6579], ["Ca", 0.5555, 0.6447, 0.521], ["Mg", 0.8949, 0.5599, 0.5665], ["O", 0.8138, 0.86, 0.6184], ["O", 0.9955, 0.7153, 0.8464], ["O", 0.3661, 0.615, 0.5523], ["Mg", 0.4815, 0.8596, 0.3599], ["O", 0.1869, 0.6713, 0.3701], ["Ca", 0.2749, 0.4862, 0.9078], ["Ca", 0.624, 0.6725, 0.2634], ["O", 0.434, 0.7075, 0.3122], ["Mg", 0.7061, 0.752, 0.6859], ["O", 0.6044, 0.503, 0.3574], ["O", 0.787, 0.36, 0.2511], ["O", 0.0562, 0.1911, 0.8865], ["O", 0.7394, 0.6256, 0.574], ["O", 0.0246, 0.4702, 0.158], ["O", 0.1456, 0.9688, 0.0058], ["Mg", 0.2869, 0.6873, 0.2326], ["O", 0.581, 0.2937, 0.112], ["O", 0.2311, 0.3257, 0.0393], ["O", 0.0833, 0.9517, 0.5355], ["Ca", 0.7374, 0.1991, 0.3822], ["Ca", 0.0346, 0.3338, 0.0042], ["Mg", 0.7705, 0.4868, 0.3655], ["O", 0.6934, 0.086, 0.5168], ["Ca", 0.7025, 0.9438, 0.0724], ["O", 0.9554, 0.6835, 0.474], ["O", 0.8677, 0.6297, 0.0313], ["O", 0.9854, 0.9599, 0.79], ["O", 0.0014, 0.5384, 0.6781], ["Mg", 0.6168, 0.3745, 0.2451], ["Ca", 0.0171, 0.6061, 0.2979], ["Ca", 0.9671, 0.0424, 0.9904], ["O", 0.7603, 0.0953, 0.9508], ["Mg", 0.8625, 0.761, 0.9328], ["Ca", 0.4877, 0.9207, 0.6226], ["Ca", 0.2269, 0.1379, 0.9595], ["Ca", 0.7953, 0.2721, 0.8282], ["O", 0.2254, 0.6876, 0.8907], ["O", 0.75, 0.4549, 0.7677], ["O", 0.7075, 0.0759, 0.2326], ["Mg", 0.5636, 0.8195, 0.8565], ["Ca", 0.2005, 0.1669, 0.2102], ["Mg", 0.3186, 0.0934, 0.7217], ["O", 0.0792, 0.4794, 0.8927], ["Ca", 0.554, 0.0838, 0.9005], ["O", 0.4784, 0.6749, 0.8813], ["O", 0.342, 0.8795, 0.4732], ["Mg", 0.8569, 0.492, 0.1237], ["Mg", 0.5122, 0.4003, 0.4508], ["O", 0.9178, 0.1951, 0.669], ["Ca", 0.0516, 0.8338, 0.3866], ["Mg", 0.7049, 0.4543, 0.619], ["O", 0.825, 0.4118, 0.4996], ["O", 0.166, 0.7382, 0.6585], ["Mg", 0.9373, 0.293, 0.5386], ["Mg", 0.2197, 0.8845, 0.5972], ["O", 0.1775, 0.1559, 0.666], ["O", 0.382, 0.166, 0.8556], ["Mg", 0.3721, 0.4648, 0.6168], ["Mg", 0.3255, 0.7116, 0.4398], ["Mg", 0.1357, 0.8852, 0.1433], ["O", 0.2442, 0.4976, 0.717], ["O", 0.2456, 0.1433, 0.4071], ["Mg", 0.2186, 0.3181, 0.4293], ["O", 0.0344, 0.7546, 0.1886], ["O", 0.6315, 0.8129, 0.4198]]}, "run_times": ["r²SCAN and HSE06 on the channel's crystal in our DFT code (4 atoms): 11 s on 16 vCPUs (Intel Xeon).", "melt, quench and vibrations of the glass with PET-MAD, 6 runs (120 atoms): 2,224 to 3,639 s each on 4 vCPUs (AMD EPYC).", "r²SCAN relaxation of the glass in our DFT code, 6 runs (120 atoms): 100 to 439 s each on 16 vCPUs (AMD EPYC, Intel Xeon).", "levels of the glass in our DFT code, once with HSE06 and twice with dielectric-dependent PBE0, 6 runs (120 atoms): 294 to 620 s each on 16 vCPUs (AMD EPYC).", "melt and quench of the insulator on the channel with PET-MAD, 10 runs (305 atoms): 1,133 to 4,837 s each on 16 vCPUs (AMD EPYC, Intel Xeon).", "r²SCAN relaxation of the stack in our DFT code, 10 runs (395 atoms): 416 to 1,172 s each on 16 vCPUs (AMD EPYC, Intel Xeon)."]}